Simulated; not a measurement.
{"material": "amorphous SiO₂/largely crystalline HfO₂ with an oxide layer of Zr, at 3.6×10¹⁴ cations/cm²", "family": "thinner and thicker dipole layers between amorphous silica and largely crystalline hafnia", "design": {"dopant": "Zr", "codopant": null, "share": 50, "cations": 4}, "added_cations_1e14_per_cm2": {"Zr": 3.63}, "method": "Learned potentials made this structure. NEP89 quenched the two films, and PET-MAD relaxed them, and then, with every mass set to 25 u, melted the middle of the stack at 5000 K, held it at 3200 K for 4.5 ps, cooled it to 1400 K in 9 ps and then to 100 K, and relaxed it. r²SCAN at 500 eV (PAW, Γ point, dipole correction) then relaxed it for up to 12 steps, towards 0.12 eV/Å. Atoms tagged 0 stayed where the potentials put them, and those tagged 2 moved as one body. The undoped stacks' and crystalline oxides' values were calculated beforehand in the DFT code, with the same PAW files. A threshold shift is the vacuum step of a blank, which is the same stack with a layer of HfO₂, less this stack's. The blank's layer has as many cations as this one. What HSE06 adds to the blank is taken from a blank with eight. No cell was tested for whether bonds still join the silica to the hafnia.", "check_against_measurements": "At this dose the method failed its check. With La, Al and Y, mean shifts from the blank were 0.165 V off, where predicting no shift gives 0.166, though the three came out in the measured order. From the stack with no layer, which wasn't the check's zero, they were 0.05 V off. The measured values were interpolated or scaled from other doses, and the other elements and quantities are unchecked at this one. No measured shift was compared for Zr.", "limits": "There is no silicon channel, gate metal or fixed charge, and the layer was put at the interface by hand. The potentials have no explicit long-range electrostatics. PET-MAD's energies favour large dipoles more than r²SCAN's do, so it probably exaggerates differences between layers. The slab's free faces can set its gap. The melt's height is fixed by an assumed volume for each oxide, which the added thickness mostly repeats.", "note": "This is one small glass. Its step scatters from glass to glass by 0.6 to 1.2 V, depending on the layer, so only the mean of many is a prediction. A state's shares are as the DFT code divides it among the atoms, and another division would give other shares.", "zero_of_the_shifts": "The blank only adds HfO₂ to HfO₂, which should shift nothing, yet its vacuum step lies 0.21 ± 0.05 V from that of the stack with no layer, for an unknown cause. So the zero of these shifts is unsure by about that much, and those from the blank were mostly more negative than the measured ones. This layer's mean shift is negative from the blank and positive from the stack with no layer, so the calculation doesn't show which way it moves a threshold.", "threshold_shift_of_all_cells_V": {"mean": -0.005, "standard_error": 0.066, "cells": 126, "mean_from_the_stack_with_no_layer": 0.207}, "r2SCAN": {"vacuum_step_hafnia_less_silica_eV": -1.84, "slab_gap_eV": 3.757, "highest_filled_state_shares": {"Si": 0.02, "O": 0.95, "Hf": 0.01, "Zr": 0.01}, "lowest_empty_state_shares": {"Si": 0.0, "O": 0.42, "Hf": 0.58, "Zr": 0.0}, "threshold_shift_V": 0.127, "largest_force_left_eV_per_angstrom": 0.404, "dopants": {"Zr": {"effective_coordination_number": 5.07, "oxygen_bond_angstrom": 2.072, "share_of_its_oxygens_on_Si": 0.55, "share_of_its_oxygens_on_Hf": 0.65}}, "Si_O_Si_bridges": 39, "oxygens_on_one_Si": 19, "O_O_bonds": 0}, "structure_from_the_learned_potentials": {"cell_angstrom": [10.5, 10.5, 29.0], "elements": "Si O Si O O O O Si Si Si O Si Si O O O O O Si O O O Si Si O O Si O O Si Si O Si O O O O O Si O O Si O O O O O Si Si O O O O Si Si O O O O O O Si Si O O O O Si O Si O O O Hf Hf O Hf Hf O Hf Hf O O O O O O O O O Hf Hf Hf O O O O O O O Hf Hf Hf Hf O O O O Hf O O O Hf O O Hf O O O O O Hf O O O O O Hf O O O O Hf O Hf Hf Hf Hf O O O O O Hf O O O Zr Zr Zr O O O O O Zr", "tags": "111110010000110110011101010101100001001110000101001011000001110010111011222111211211211111222111121211121212111112122212112122121112111112111221111111111111", "positions_angstrom": [[6.618, 5.244, 9.842], [6.746, 9.53, 14.87], [0.418, 3.53, 10.821], [3.768, 4.249, 13.634], [7.204, 0.878, 9.943], [4.228, 0.771, 6.441], [3.615, 0.023, 8.795], [10.242, 6.295, 10.6], [8.544, 1.323, 6.557], [1.654, 8.799, 7.061], [7.317, 7.693, 6.538], [6.32, 3.353, 6.593], [7.678, 6.631, 12.171], [7.233, 3.745, 10.046], [10.498, 6.438, 8.982], [6.551, 6.114, 11.176], [9.017, 7.173, 11.333], [3.289, 8.769, 6.892], [4.272, 9.977, 7.41], [2.26, 2.299, 14.485], [0.315, 0.747, 12.873], [1.125, 9.324, 11.542], [1.027, 1.058, 6.272], [6.458, 2.325, 9.696], [3.034, 5.487, 8.458], [5.328, 2.044, 10.891], [7.544, 6.204, 7.18], [0.934, 6.692, 11.64], [8.376, 9.32, 8.421], [2.66, 7.762, 14.514], [7.971, 4.534, 14.37], [3.107, 3.1, 7.567], [0.102, 6.146, 7.402], [7.594, 2.522, 6.008], [7.888, 10.376, 6.141], [8.082, 5.263, 12.943], [9.104, 5.886, 6.873], [1.35, 9.315, 8.603], [3.777, 2.832, 14.382], [9.646, 10.291, 10.413], [9.834, 4.737, 10.728], [2.081, 4.222, 8.102], [1.308, 1.248, 7.878], [0.946, 4.78, 7.095], [2.177, 1.953, 5.494], [10.195, 2.114, 10.88], [8.712, 1.345, 8.201], [5.175, 0.974, 12.158], [7.343, 9.203, 7.141], [6.665, 4.953, 6.6], [6.765, 3.495, 14.653], [1.139, 9.95, 6.014], [4.124, 10.271, 11.805], [3.809, 5.926, 9.778], [8.544, 0.18, 9.325], [5.803, 9.532, 7.533], [6.145, 2.661, 8.071], [0.892, 7.412, 6.752], [7.179, 6.339, 8.759], [5.812, 10.106, 18.246], [1.398, 3.708, 9.52], [0.342, 0.568, 11.246], [2.012, 0.276, 8.989], [4.918, 3.121, 5.756], [3.234, 5.262, 11.112], [10.025, 1.533, 5.912], [1.776, 0.845, 10.44], [7.288, 9.456, 13.354], [5.113, 5.05, 9.416], [3.613, 2.255, 6.267], [3.799, 7.538, 10.005], [6.548, 0.154, 12.535], [2.124, 9.685, 21.657], [9.13, 8.014, 22.788], [0.39, 5.577, 21.179], [7.822, 3.95, 17.287], [9.136, 2.734, 20.613], [0.423, 0.314, 18.37], [9.139, 4.588, 21.685], [3.794, 4.019, 18.037], [5.841, 8.212, 19.219], [7.38, 6.769, 22.915], [3.242, 7.481, 12.957], [7.349, 1.185, 20.325], [5.628, 1.622, 22.362], [7.798, 5.781, 15.373], [7.648, 9.002, 19.534], [10.007, 6.955, 14.292], [0.366, 6.376, 19.333], [3.92, 3.706, 20.168], [3.871, 0.286, 22.194], [7.372, 0.286, 22.206], [5.627, 8.022, 22.781], [0.574, 8.992, 19.371], [0.358, 4.531, 16.786], [4.473, 0.552, 16.374], [0.55, 1.089, 20.323], [3.882, 9.208, 23.498], [7.316, 6.374, 19.273], [9.13, 1.618, 22.378], [9.575, 3.076, 16.853], [0.203, 6.39, 16.067], [6.21, 2.899, 16.473], [3.89, 5.581, 21.178], [3.398, 5.835, 19.037], [2.129, 1.622, 22.36], [6.029, 7.656, 17.301], [2.119, 7.115, 20.981], [7.2, 5.95, 17.236], [3.934, 1.135, 20.365], [7.422, 1.361, 16.746], [5.236, 2.459, 18.439], [2.104, 2.694, 20.587], [5.64, 4.594, 21.675], [2.13, 10.324, 17.674], [0.369, 0.284, 22.205], [5.62, 7.114, 20.975], [3.88, 6.767, 22.918], [9.355, 1.916, 18.612], [0.376, 9.204, 23.506], [5.468, 4.83, 17.322], [7.713, 0.368, 18.429], [7.369, 9.207, 23.506], [8.88, 9.585, 13.306], [2.139, 4.592, 21.676], [0.38, 6.763, 22.924], [7.401, 3.679, 20.163], [7.395, 5.578, 21.177], [9.096, 6.953, 17.301], [3.89, 8.213, 15.416], [1.063, 3.721, 12.373], [5.629, 9.687, 21.646], [3.031, 8.726, 11.406], [9.346, 3.611, 14.686], [0.408, 2.221, 14.117], [9.371, 7.89, 19.048], [5.672, 2.695, 20.586], [2.126, 8.017, 22.786], [6.998, 7.91, 12.873], [0.024, 1.554, 16.007], [0.376, 3.657, 20.172], [9.133, 7.111, 20.98], [9.124, 9.681, 21.66], [2.13, 7.641, 18.908], [4.177, 3.126, 15.97], [2.457, 2.418, 18.502], [1.486, 8.845, 14.323], [3.829, 0.602, 18.265], [5.34, 9.304, 16.14], [2.362, 5.328, 12.807], [1.48, 7.47, 17.073], [9.29, 9.794, 17.82], [4.67, 1.766, 13.508], [2.033, 6.257, 14.766], [3.85, 8.774, 19.067], [10.454, 8.428, 13.072]]}, "structure_after_r2SCAN": {"cell_angstrom": [10.5, 10.5, 29.0], "elements": "Si O Si O O O O Si Si Si O Si Si O O O O O Si O O O Si Si O O Si O O Si Si O Si O O O O O Si O O Si O O O O O Si Si O O O O Si Si O O O O O O Si Si O O O O Si O Si O O O Hf Hf O Hf Hf O Hf Hf O O O O O O O O O Hf Hf Hf O O O O O O O Hf Hf Hf Hf O O O O Hf O O O Hf O O Hf O O O O O Hf O O O O O Hf O O O O Hf O Hf Hf Hf Hf O O O O O Hf O O O Zr Zr Zr O O O O O Zr", "tags": "111110010000110110011101010101100001001110000101001011000001110010111011222111211211211111222111121211121212111112122212112122121112111112111221111111111111", "positions_angstrom": [[6.607, 5.254, 9.845], [7.146, 9.622, 14.848], [0.512, 3.539, 10.865], [3.704, 4.293, 13.575], [7.212, 0.885, 9.932], [4.228, 0.771, 6.441], [3.615, 0.023, 8.795], [10.265, 6.299, 10.565], [8.544, 1.323, 6.557], [1.654, 8.799, 7.061], [7.317, 7.693, 6.538], [6.32, 3.353, 6.593], [7.722, 6.705, 12.103], [7.283, 3.776, 9.996], [10.498, 6.438, 8.982], [6.577, 6.099, 11.198], [9.038, 7.204, 11.234], [3.289, 8.769, 6.892], [4.272, 9.977, 7.41], [2.609, 2.112, 14.417], [0.352, 0.827, 12.901], [1.206, 9.396, 11.626], [1.027, 1.058, 6.272], [6.503, 2.356, 9.678], [3.034, 5.487, 8.458], [5.422, 2.112, 10.909], [7.544, 6.204, 7.18], [0.992, 6.811, 11.475], [8.376, 9.32, 8.421], [2.855, 7.972, 14.598], [8.399, 4.685, 14.327], [3.107, 3.1, 7.567], [0.102, 6.146, 7.402], [7.594, 2.522, 6.008], [7.888, 10.376, 6.141], [8.268, 5.437, 12.927], [9.104, 5.886, 6.873], [1.35, 9.315, 8.603], [3.993, 2.927, 14.348], [9.678, 10.32, 10.406], [9.924, 4.743, 10.794], [2.081, 4.222, 8.102], [1.308, 1.248, 7.878], [0.946, 4.78, 7.095], [2.177, 1.953, 5.494], [10.276, 2.126, 10.872], [8.712, 1.345, 8.201], [5.389, 1.06, 12.189], [7.343, 9.203, 7.141], [6.665, 4.953, 6.6], [7.089, 3.808, 14.663], [1.139, 9.95, 6.014], [4.302, 10.376, 11.882], [3.768, 5.946, 9.816], [8.544, 0.18, 9.325], [5.803, 9.532, 7.533], [6.145, 2.661, 8.071], [0.892, 7.412, 6.752], [7.179, 6.339, 8.759], [6.356, 10.376, 18.12], [1.449, 3.702, 9.535], [0.364, 0.584, 11.276], [2.012, 0.276, 8.989], [4.918, 3.121, 5.756], [3.156, 5.372, 11.171], [10.025, 1.533, 5.912], [1.834, 0.804, 10.464], [7.514, 9.47, 13.282], [5.084, 5.056, 9.497], [3.613, 2.255, 6.267], [3.842, 7.573, 10.01], [6.778, 0.212, 12.528], [2.641, 10.028, 21.54], [9.647, 8.356, 22.67], [0.908, 5.92, 21.062], [8.109, 4.164, 17.296], [9.667, 3.068, 20.516], [1.006, 0.739, 18.126], [9.657, 4.93, 21.567], [4.259, 4.371, 17.919], [6.367, 8.484, 19.063], [7.898, 7.111, 22.798], [3.133, 7.762, 12.931], [7.836, 1.49, 20.204], [6.146, 1.964, 22.244], [8.614, 5.909, 15.376], [8.183, 9.266, 19.381], [10.816, 6.415, 13.935], [0.885, 6.717, 19.231], [4.424, 4.041, 20.066], [4.388, 0.629, 22.077], [7.89, 0.628, 22.088], [6.145, 8.365, 22.663], [1.189, 9.366, 19.167], [0.612, 4.743, 16.715], [5.268, 1.038, 16.304], [1.073, 1.423, 20.196], [4.4, 9.551, 23.38], [7.72, 6.61, 19.123], [9.648, 1.96, 22.26], [9.816, 3.262, 16.758], [0.599, 6.557, 15.985], [6.496, 2.975, 16.351], [4.408, 5.923, 21.06], [3.963, 6.194, 18.95], [2.647, 1.964, 22.242], [6.442, 7.896, 17.14], [2.636, 7.457, 20.863], [7.649, 6.156, 17.134], [4.468, 1.453, 20.248], [8.023, 1.686, 16.643], [5.708, 2.81, 18.346], [2.602, 3.028, 20.478], [6.158, 4.937, 21.557], [2.745, 10.702, 17.443], [0.887, 0.626, 22.087], [6.138, 7.456, 20.858], [4.398, 7.109, 22.801], [9.831, 2.228, 18.553], [0.893, 9.546, 23.388], [5.844, 5.134, 17.077], [8.252, 0.649, 18.334], [7.887, 9.549, 23.388], [9.113, 9.344, 13.174], [2.657, 4.934, 21.558], [0.898, 7.105, 22.807], [7.921, 3.996, 20.093], [7.913, 5.921, 21.06], [9.562, 7.311, 17.208], [4.107, 8.756, 15.228], [1.176, 3.709, 12.413], [6.147, 10.029, 21.528], [3.156, 8.917, 11.306], [9.649, 3.604, 14.585], [0.74, 2.271, 14.084], [9.973, 8.274, 18.908], [6.183, 3.042, 20.489], [2.644, 8.36, 22.668], [7.017, 7.975, 12.812], [0.49, 1.748, 16.113], [0.89, 4.003, 20.069], [9.651, 7.453, 20.862], [9.641, 10.024, 21.542], [2.656, 7.954, 18.781], [4.429, 3.378, 15.896], [2.941, 2.713, 18.423], [1.393, 8.731, 14.58], [4.377, 0.935, 18.191], [5.695, 9.563, 16.064], [2.325, 5.526, 12.918], [1.96, 7.618, 17.007], [9.856, 10.145, 17.735], [5.035, 1.943, 13.526], [2.626, 6.385, 14.926], [4.383, 9.127, 18.88], [10.724, 8.223, 12.972]]}, "run_times": ["melt and quench of 2 cells with the learned potential PET-MAD, 64 runs (156 atoms): 1,876 to 5,556 s each on 4 vCPUs (AMD EPYC, Intel Xeon).", "r²SCAN relaxation, 128 runs (156 atoms): 100 to 693 s each on 16 vCPUs (AMD EPYC, Intel Xeon).", "HSE06 single point, 4 runs (156 atoms): 367 to 879 s each on 16 vCPUs (AMD EPYC, Intel Xeon)."]}